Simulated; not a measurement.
{"step": "AlH(CH3)Cl* → AlHCl* + CH3*", "face": "RuAl(100)", "about": "Part of a network of reactions for the thermal atomic layer deposition of RuAl on itself. The slab was cut from the crystal at rev-vdW-DF2's lattice (a = 2.993 Å), and is 8.8 Å thick, with its lowest 57% of atoms held and Al outermost. In rev-vdW-DF2 it had the lowest surface energy of 8 endings of 5 low-index faces that aren't polar, each in its smallest cell, at chemical potentials midway between those of the film's equilibria with its two neighbouring solids. In rev-vdW-DF2's tests of this slab with Cl, CO and an adatom, a finer k-mesh than the energies' moved an energy of adsorption by up to 0.02 eV (0.9%), a wider cell (where the site was the same) by 0.02 eV (0.9%), and more held layers by 0.02 eV (1.2%), where the percentages are of those energies' mean size.", "method": "Plane-wave PAW DFT in our DFT code. rev-vdW-DF2 made the structures and vibrations, from starts that learned potentials proposed, and r²SCAN+rVV10, optB88-vdW and RPBE are single points on those structures. optB88-vdW is close kin to rev-vdW-DF2, so their agreement shows little, and RPBE has no dispersion, so it binds large fragments too weakly. A star marks what is adsorbed. Each fragment is alone in its cell on a clean face, where a film that grows is crowded and rough. Energies are electronic, with no zero-point energy unless they say so. The slab is Al48Ru36, with its lowest 48 atoms held, in a cell of 1.07 nm² by 27.5 Å, with a dipole correction. Its k-mesh is 2×2 shifted for structures and 3×3 for energies, which are extrapolated from a Gaussian smearing of 0.2 eV. Each energy had a search for lower electronic states. rev-vdW-DF2's also tested for a magnet, and the other methods have spin only where it found one. Wavenumbers are with the slab held still, so by the reduced mass the stretch of a bond to one of its atoms is too low, by up to about half where that atom is much the lighter. Reactants and products are each at their lowest found, and apart, from runs that aren't among those timed here. Free molecules and solids were relaxed in rev-vdW-DF2 too, in cells and meshes of their own, and each method has one cutoff for them and the slab. Atoms count as bonded within 1.22 times the sum of their covalent radii plus 0.1 Å, and hollows of different stacking aren't told apart.", "search": "The learned potential PET-MAD began 18 scans and 40 guesses with the bonds half made, and refined the lowest, which it also tried at 24 other places. Another learned potential climbed from 32 copies of the lowest tops. DFT tried 4 of the lowest paths, and a lower one may exist. Moves between sites and conformers are taken to be faster than the step. One calculator jumped between all these structures, which is the likely cause of any warning on its trajectory's energy.", "known_errors": ["Against 15 barriers of small molecules on Ru, Rh, Ir and NiAl, derived from measurements (three are those of functionals that match molecular beams, one of them RPBE), the mean absolute error was 0.41 eV (46% of the mean size) in rev-vdW-DF2, 0.50 (55%) in r²SCAN+rVV10, 0.35 (39%) in optB88-vdW and 0.16 (18%) in RPBE. On average rev-vdW-DF2 put the 7 from the gas 0.56 eV (77%) too low, the 5 splittings on the surface 0.29 eV (31%) too low and the 3 recombinations 0.28 eV (22%) too high. In rev-vdW-DF2, 29 differences between them of over 0.2 eV (0.87 on average) were 58% off, and 86% had the right sign. So rev-vdW-DF2 missed our pass mark (0.2 eV and 25%, with differences under 50% off and 85% right in sign). RPBE met it. Trends between faces are barely tested. No measured case had a halogen, a precursor or a large ligand, or was on Mo or a silicide.", "In all 26 whole reactions that were checked against tabulated enthalpies (of metal halides, carbonyls and RuO₄), all four methods put the way from the gaseous precursor to the film too far uphill, by a mean 1.6 to 1.9 eV a molecule (47% to 57% of the mean size). Their spread doesn't show this error, and how it's shared among the steps is unknown.", "A random 162 steps were searched again on PET-MAD alone, about three times as hard and from another seed. In rev-vdW-DF2 its top was over 0.1 eV lower (about 14% of a typical barrier) in 24, and that much higher in 11. Only 10 of the lower ones were converged saddles that lead to the products, and those were at most 0.5 eV lower.", "As a test of the program alone, VASP made r²SCAN+rVV10 single points on the same structures for 1099 steps of smaller fragments without spin. Its barriers differed from our DFT code's by a mean 0.004 eV (0.6% of their mean size), and by at most 0.03."], "outcome": "The top is a saddle that was converged on DFT's forces, with a negative curvature along its mode. DFT relaxations from its two sides gave the structures before and after it. Those could stop at 0.05 eV/Å, so either may be a shelf and no true minimum.", "top_above_the_reactants_eV": {"rev-vdW-DF2": 1.26, "r²SCAN+rVV10": 1.56, "optB88-vdW": 1.22, "RPBE": 1.17, "range": "0.39 eV, 30% of their mean size (0.34 eV without RPBE)"}, "top_above_the_free_molecule_eV": {"rev-vdW-DF2": -1.02, "r²SCAN+rVV10": -0.94, "optB88-vdW": -1.08, "RPBE": -0.44, "range": "0.64 eV, 74% of their mean size (0.14 eV without RPBE)", "signs": "agree"}, "reaction_energy_eV": {"rev-vdW-DF2": 0.54, "r²SCAN+rVV10": 0.88, "optB88-vdW": 0.51, "RPBE": 0.5, "range": "0.38 eV, 63% of their mean size (0.37 eV without RPBE)", "signs": "agree"}, "rates": {"about": "By transition-state theory, at kT/h over the highest in free energy of the top and the two sides, with no tunnelling, diffusion or count of equivalent paths. Where two fragments meet, a constant is per site, and is to be multiplied by both coverages. The adsorbate's atoms vibrate harmonically on a rigid slab, with imaginary modes and those under 50 cm⁻¹ raised to that, which understates the entropy of what is loosely bound.", "°C": [200, 300, 400], "forward": {"rev-vdW-DF2_zero_point_change_to_the_top_eV": -0.03, "rev-vdW-DF2_prefactor_over_the_top_at_300_°C_per_s": "5.8e+12", "log10_rate_constant_per_s": {"rev-vdW-DF2": [-0.4, 1.9, 3.6], "r²SCAN+rVV10": [-3.5, -0.7, 1.4], "optB88-vdW": [0.1, 2.3, 3.9], "RPBE": [0.5, 2.7, 4.2], "range": [4.0, 3.4, 2.8], "range_without_RPBE": [3.6, 3.0, 2.5]}}, "backward": {"rev-vdW-DF2_zero_point_change_to_the_top_eV": 0.0, "rev-vdW-DF2_prefactor_over_the_top_at_300_°C_per_s": "1.3e+12", "log10_rate_constant_per_s": {"rev-vdW-DF2": [4.4, 5.8, 6.7], "r²SCAN+rVV10": [4.9, 6.2, 7.0], "optB88-vdW": [4.6, 5.9, 6.8], "RPBE": [4.9, 6.1, 7.0], "range": [0.5, 0.4, 0.3], "range_without_RPBE": [0.5, 0.4, 0.3]}}, "from_the_gas": {"about": "Of an ideal gas that is trapped at every collision, and then either leaves or takes this step, on 15 sites a nm².", "collisions_per_site_and_s_at_10_Pa": [9100.0, 8300.0, 7600.0], "log10_chance_per_collision": {"rev-vdW-DF2": [0.0, 0.0, 0.0], "r²SCAN+rVV10": [0.0, 0.0, 0.0], "optB88-vdW": [0.0, 0.0, 0.0], "RPBE": [-1.3, -1.9, -2.3], "range": [1.3, 1.9, 2.3], "range_without_RPBE": [0.0, 0.0, 0.0]}}}, "in_rev-vdW-DF2": {"apart": {"AlH(CH3)Cl*": "Al to 4 Al and 1 Ru; Cl to 1 Al; H to 1 Al", "AlHCl*": "Al to 4 Al and 1 Ru; Cl to 1 Al; H to 1 Al", "CH3*": "C to 1 Al"}, "along_the_path": {"before": {"eV_against_the_top_on_the_structures_mesh": -1.27, "parting_Al1–C2_Å": 1.98, "bonded": "Al to 4 Al and 1 Ru; Cl to 1 Al; H to 1 Al"}, "top": {"eV_against_the_top_on_the_structures_mesh": 0.0, "parting_Al1–C2_Å": 3.28, "bonded": "Al to 2 Al; C to 1 Al; H to 1 Al"}, "after": {"eV_against_the_top_on_the_structures_mesh": -0.63, "parting_Al1–C2_Å": 4.44, "bonded": "Al to 4 Al and 1 Ru; C to 1 Al; Cl to 1 Al; H to 1 Al"}}, "at_the_top": {"bonds_to_the_slab_Å": {"Al1–Al(s)": [2.48, 2.77], "C2–Al(s)": [2.02], "H7–Al(s)": [1.8]}, "own_bonds_Å": {"C2–H3": 1.1, "C2–H4": 1.1, "C2–H5": 1.1, "Al1–Cl6": 2.14, "Al1–H7": 1.74}, "bader_charge_e": -1.54, "bader_charges_e": {"Al1": 0.91, "C2": -0.72, "H3": -0.02, "H4": -0.01, "H5": -0.04, "Cl6": -0.82, "H7": -0.85}, "work_function_eV": {"clean": 3.36, "with_it": 4.47}, "largest_move_of_a_slab_atom_Å": 0.34, "wavenumbers_cm-1": "51i 33 63 111 130 182 191 227 451 494 592 608 613 1133 1176 1300 1391 1404 2901 2965 2994", "structure_Å": "Al1 0.00 0.00 2.05; C2 -0.88 3.15 2.31; H3 0.00 2.81 2.89; H4 -1.77 2.76 2.84; H5 -0.91 4.25 2.41; Cl6 -1.01 0.17 3.93; H7 1.45 0.94 1.92; Al(s) -0.02 -1.54 0.10; Al(s) 1.69 1.08 0.13; Al(s) -0.86 2.77 0.33"}}, "notes": ["No barrier was sought between the gas and its adsorbed state."], "run_times": ["a search for a fragment's poses with the learned potential PET-MAD (91 atoms): 409 s on 16 vCPUs (AMD EPYC).", "a search for a step's saddles with the learned potential PET-MAD (91 atoms): 1,751 s on 16 vCPUs (AMD EPYC).", "rev-vdW-DF2 search for a saddle and its ends in our DFT code, with the learned potential PET-MAD choosing the steps, 2 runs (91 atoms): 869 to 1,924 s each on 16 vCPUs (AMD EPYC).", "rev-vdW-DF2 relaxation of a slab in our DFT code (84 atoms): 28 s on 16 vCPUs (AMD EPYC).", "rev-vdW-DF2 single point on a slab in our DFT code, with a search for lower electronic states, 3 runs (84 to 91 atoms): 16 to 326 s each on 16 vCPUs (AMD EPYC).", "r²SCAN+rVV10 single point on a slab in our DFT code, with a search for lower electronic states, 2 runs (84 to 91 atoms): 105 to 167 s each on 16 vCPUs (AMD EPYC).", "optB88-vdW single point on a slab in our DFT code, with a search for lower electronic states, 2 runs (84 to 91 atoms): 30 to 67 s each on 16 vCPUs (AMD EPYC).", "RPBE single point on a slab in our DFT code, with a search for lower electronic states, 2 runs (84 to 91 atoms): 25 to 53 s each on 16 vCPUs (AMD EPYC).", "searches for saddles and their ends with a learned potential, and not DFT (91 atoms): 27 s on one shared H100.", "rev-vdW-DF2 force constants of an adsorbate by finite differences in our DFT code, 2 runs (91 atoms): 278 to 506 s each on 16 vCPUs (AMD EPYC)."]}